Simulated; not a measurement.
{"series": "on α-cristobalite SiO₂(101) with 4.9 single silanols per nm²: first a precursor of Si binds at O–H and loses NMe₂ as HNMe₂; and in this step O₃ enters the grafted atom's bond to Me", "what_changes": "the rest of the precursor", "about": "These values are gathered from the members' own records, and the series may have further members that aren't given here. A pair of members is compared in the methods that have both. The methods disagree on it if two put it in opposite orders, each by more than any stated margin, and it's otherwise too close to tell if one is within that margin. Signs are counted likewise. A percentage is null where the mean size is within the margin. Agreement between methods doesn't show that they're right.", "quantities": [{"quantity": "the reaction energy, in eV", "methods_and_checks": [{"for": ["SiMe(NMe₂)₃", "SiMe₂(NMe₂)₂"], "about": "Plane-wave PAW DFT on slabs in the DFT code, with no zero-point terms. A learned potential proposed the structures, r²SCAN+rVV10 converged them, and any other method is a single point on those. This sort of step hasn't been checked against measurements. Where 17 of our saddles' energies from the gas were set against experiments, mostly for small molecules on silicon and metals, r²SCAN+rVV10 was off by 0.38 eV on average (70% of their mean size), and too low in 16. On the same structures the error was 0.30 eV (55%) in rev-vdW-DF2, 0.28 eV (51%) in RPBE. RPBE has no dispersion term, so can put a state that dispersion binds, as it does a large adsorbed molecule, far too high. The methods' agreement is therefore also counted without it."}, {"for": ["SiMe₃(NMe₂)"], "about": "Plane-wave PAW DFT on slabs in the DFT code, with no zero-point terms. A learned potential proposed the structures, r²SCAN+rVV10 converged them, and any other method is a single point on those. This sort of step hasn't been checked against measurements. Where 17 of our saddles' energies from the gas were set against experiments, mostly for small molecules on silicon and metals, r²SCAN+rVV10 was off by 0.38 eV on average (70% of their mean size), and too low in 16. On the same structures the error was 0.30 eV (55%) in rev-vdW-DF2, 0.28 eV (51%) in RPBE. RPBE has no dispersion term, so can put a state that dispersion binds, as it does a large adsorbed molecule, far too high. The methods' agreement is therefore also counted without it. A value “on a cluster” is a hybrid's on the slab, corrected to the named method on a cluster that is cut from it, and so isn't independent of that hybrid's."}], "members": [{"member": "SiMe(NMe₂)₃", "note": "Its own record lists a doubt.", "r²SCAN+rVV10": -3.12, "HSE06-D3(BJ)": -3.04, "rev-vdW-DF2": -2.8, "RPBE": -2.21, "ωB97M-V": -3.36}, {"member": "SiMe₂(NMe₂)₂", "note": "Its own record lists a doubt.", "r²SCAN+rVV10": -3.09, "HSE06-D3(BJ)": -3.0, "rev-vdW-DF2": -2.76, "RPBE": -2.14, "ωB97M-V": -3.3}, {"member": "SiMe₃(NMe₂)", "note": "Its own record lists a doubt.", "r²SCAN+rVV10": -3.25, "HSE06-D3(BJ)": -3.17, "rev-vdW-DF2": -2.94, "RPBE": -2.22}], "agreement": {"margin": 0.03, "all methods but RPBE": {"on_each_member's_sign": {"agree": 3, "disagree": 0}, "on_each_pair's_order": {"agree": 2, "disagree": 0, "too_close_to_tell": 1}}, "all methods": {"on_each_member's_sign": {"agree": 3, "disagree": 0}, "on_each_pair's_order": {"agree": 1, "disagree": 0, "too_close_to_tell": 2}}, "HSE06-D3(BJ) against r²SCAN+rVV10": {"on_each_member's_sign": {"agree": 3, "disagree": 0}, "on_each_pair's_order": {"agree": 2, "disagree": 0, "too_close_to_tell": 1}, "mean_difference": 0.0833, "mean_absolute_difference_as_percent_of_the_mean_size": 2.6, "mean_absolute_difference_in_changes_between_members_as_percent_of_their_mean_size": 6.2}, "rev-vdW-DF2 against r²SCAN+rVV10": {"on_each_member's_sign": {"agree": 3, "disagree": 0}, "on_each_pair's_order": {"agree": 2, "disagree": 0, "too_close_to_tell": 1}, "mean_difference": 0.32, "mean_absolute_difference_as_percent_of_the_mean_size": 10.1, "mean_absolute_difference_in_changes_between_members_as_percent_of_their_mean_size": 12.5}, "ωB97M-V against r²SCAN+rVV10": {"on_each_member's_sign": {"agree": 2, "disagree": 0}, "on_each_pair's_order": {"agree": 0, "disagree": 0, "too_close_to_tell": 1}, "mean_difference": -0.225, "mean_absolute_difference_as_percent_of_the_mean_size": 7.2, "mean_absolute_difference_in_changes_between_members_as_percent_of_their_mean_size": 100.0}, "RPBE against r²SCAN+rVV10": {"on_each_member's_sign": {"agree": 3, "disagree": 0}, "on_each_pair's_order": {"agree": 1, "disagree": 0, "too_close_to_tell": 2}, "mean_difference": 0.963, "mean_absolute_difference_as_percent_of_the_mean_size": 30.5, "mean_absolute_difference_in_changes_between_members_as_percent_of_their_mean_size": 75.0}}}, {"quantity": "the adsorption energy, in eV", "methods_and_checks": [{"for": ["SiMe₂(NMe₂)₂"], "about": "Plane-wave PAW DFT on slabs in the DFT code, with no zero-point terms. A learned potential proposed the structures, r²SCAN+rVV10 converged them, and any other method is a single point on those. This sort of step hasn't been checked against measurements. Where 17 of our saddles' energies from the gas were set against experiments, mostly for small molecules on silicon and metals, r²SCAN+rVV10 was off by 0.38 eV on average (70% of their mean size), and too low in 16. On the same structures the error was 0.30 eV (55%) in rev-vdW-DF2, 0.28 eV (51%) in RPBE. RPBE has no dispersion term, so can put a state that dispersion binds, as it does a large adsorbed molecule, far too high. The methods' agreement is therefore also counted without it."}, {"for": ["SiMe₃(NMe₂)"], "about": "Plane-wave PAW DFT on slabs in the DFT code, with no zero-point terms. A learned potential proposed the structures, r²SCAN+rVV10 converged them, and any other method is a single point on those. This sort of step hasn't been checked against measurements. Where 17 of our saddles' energies from the gas were set against experiments, mostly for small molecules on silicon and metals, r²SCAN+rVV10 was off by 0.38 eV on average (70% of their mean size), and too low in 16. On the same structures the error was 0.30 eV (55%) in rev-vdW-DF2, 0.28 eV (51%) in RPBE. RPBE has no dispersion term, so can put a state that dispersion binds, as it does a large adsorbed molecule, far too high. The methods' agreement is therefore also counted without it. A value “on a cluster” is a hybrid's on the slab, corrected to the named method on a cluster that is cut from it, and so isn't independent of that hybrid's."}], "members": [{"member": "SiMe₂(NMe₂)₂", "note": "Its own record lists a doubt.", "r²SCAN+rVV10": -0.31, "HSE06-D3(BJ)": -0.17, "rev-vdW-DF2": -0.22, "RPBE": 0.26}, {"member": "SiMe₃(NMe₂)", "note": "Its own record lists a doubt.", "r²SCAN+rVV10": -0.36, "HSE06-D3(BJ)": -0.25, "rev-vdW-DF2": -0.28, "RPBE": 0.12}], "agreement": {"margin": 0.03, "all methods but RPBE": {"on_each_member's_sign": {"agree": 2, "disagree": 0}, "on_each_pair's_order": {"agree": 1, "disagree": 0}}, "all methods": {"on_each_member's_sign": {"agree": 0, "disagree": 2}, "on_each_pair's_order": {"agree": 1, "disagree": 0}}, "HSE06-D3(BJ) against r²SCAN+rVV10": {"on_each_member's_sign": {"agree": 2, "disagree": 0}, "on_each_pair's_order": {"agree": 1, "disagree": 0}, "mean_difference": 0.125, "mean_absolute_difference_as_percent_of_the_mean_size": 37.3, "mean_absolute_difference_in_changes_between_members_as_percent_of_their_mean_size": 60.0}, "rev-vdW-DF2 against r²SCAN+rVV10": {"on_each_member's_sign": {"agree": 2, "disagree": 0}, "on_each_pair's_order": {"agree": 1, "disagree": 0}, "mean_difference": 0.085, "mean_absolute_difference_as_percent_of_the_mean_size": 25.4, "mean_absolute_difference_in_changes_between_members_as_percent_of_their_mean_size": 20.0}, "RPBE against r²SCAN+rVV10": {"on_each_member's_sign": {"agree": 0, "disagree": 2}, "on_each_pair's_order": {"agree": 1, "disagree": 0}, "mean_difference": 0.525, "mean_absolute_difference_as_percent_of_the_mean_size": 156.7, "mean_absolute_difference_in_changes_between_members_as_percent_of_their_mean_size": 180.0}}}]}